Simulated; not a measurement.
{"formula": "Ta2Al3", "space_group": "C2/m", "property": "optical response and colour of a metal", "method": {"name": "r²SCAN", "program": "dft", "known_error": "In our tests on 21 metals, its reflectance near 633 nm missed the measured one by 4 percentage points in the median, but by 19 to 28 in copper, TiN and AuAl₂, and in an earlier test by 38 in VN."}, "notes": ["The spectrum is that of independent particles, without local fields or spin–orbit coupling. The free electrons' damping isn't calculated, but taken as 0.1 eV. The transitions between bands are smeared by 0.1 eV, and their lifetimes, which would smooth peaks and dips, are left out.", "A reflectance is a flat surface's at normal incidence, and the colour is that of its mirror reflection in daylight. They and ε are means over polarisations. The film is free-standing and has that mean ε, and the sunlight is AM1.5G. The sphere is far smaller than the wavelength, and a value for a range is a mean over photon energy.", "The lowest plasmon is taken as the first energy at which ε₁ rises through zero with an ε₂ under 2, or under 5 if that zero is sharp. The strongest peak of energy loss can lie far higher. Over 8 eV ε₁ often grazes zero, so the plasmon can be many eV wide, and another zero could have counted. Its energy hasn't been tested against measurement."], "values": {"unscreened_plasma_energy_of_free_electrons_eV": 4.09, "least_unscreened_plasma_energy_over_polarisations_eV": 3.11, "polarisation_of_plasmon_and_onset": "in the direction in which the crystal conducts best", "lowest_plasmon_eV": 19.14, "interband_onset_eV": null, "reflectance_percent": {"450 nm": 48, "550 nm": 51, "633 nm": 53, "650 nm": 54}, "permittivity_at_633_nm": {"ε1": 4.4, "ε2": 22}, "interband_ε2": {"0.5 eV": 26, "0.75 eV": 27, "1 eV": 27, "1.25 eV": 29, "1.5 eV": 29, "2 eV": 22, "3 eV": 16, "5 eV": 13}, "colour_CIELAB": {"L*": 77, "a*": 1, "b*": 4, "C*": 4}, "sunlight_absorbed_by_an_opaque_piece_percent": 46, "daylight_through_a_10_nm_film_percent": 22, "width_of_hyperbolic_range_eV": 0.0, "absorption_of_a_small_sphere_in_water_um2_per_um3": {"400 to 700 nm": 12, "700 to 1350 nm": 4.3}, "mean_interband_ε2_from_800_to_2500_nm": 28}, "structure": {"cell": {"a": 9.387, "b": 3.671, "c": 6.472, "beta": 132.62}, "sites": [["Ta", "4i", 0.4041, 0, 0.621], ["Al", "2a", 0, 0, 0], ["Al", "4i", 0.1977, 0, 0.7958]], "relaxed_in": "r²SCAN", "starting_structure": "a calculated one from the Alexandria database"}, "ground_state": {"method": "r²SCAN", "program": "dft", "energy_above_hull_meV_per_atom": 74, "magnetic_order": "none"}, "notes_on_the_results": {"notes": ["The free electrons' plasma energy is 4.09 eV (4.6 at 5° from a, 4.4 along b and 3.1 nearly perpendicular to the ab plane). The plasmon is given for light polarised in the direction in which the crystal conducts best. That polarisation's ε₁ first rises through zero at 0.74 eV, but with an ε₂ of 37 that is too damped to count as a plasmon. The lowest zero that is sharp, or has little loss, is the plasmon at 19.14 eV.", "Up to 8 eV, the mean ε₂ of the transitions between bands has a local peak of 31 at 1.4 eV. For light polarised in the direction in which the crystal conducts best, the ε₂ of the transitions between bands is already over 1 at 0.3 eV, the lowest energy that is looked at, so no onset is given. A clear window, in which it stays under 1 just above the plasmon, is looked for only where the plasmon lies under 5 eV.", "At 633 nm, by axis, ε is −3.7 + 22i at 17° from a, 8.3 + 19i at 59° from c and 8.7 + 25i along b. Depending on the polarisation, the reflectance runs from 48 to 58%, a contrast of 10 points.", "The absorption of a small sphere of it in water has no strong, clear peak between 0.5 and 5 eV, but rises to 38 μm² per μm³ by 5 eV. The sphere's plasmon needs ε₁ near −3.5 and a small ε₂.", "From 2.41 eV to 6.07 eV, ε₁ is negative for one polarisation and positive for another, and that is the widest of several such stretches. But to count as hyperbolic it has to be larger in size than ε₂ in both, and no such range is 0.05 eV wide. Within that stretch it comes nearest at 4.04 eV, where ε is −3.5 + 11i at 6° from a and 3.8 + 16i nearly perpendicular to the ab plane."]}, "run_times": {"this_property": ["r²SCAN single point with independent-particle optics (5 atoms, 756 k-points, 54 bands, k·p interpolation between the k-points): 40 s on 4 vCPUs (AMD EPYC)."]}}